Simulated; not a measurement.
{"material": "amorphous SiO₂/largely crystalline HfO₂ with an oxide layer of 75% Nd and 25% Sr", "family": "dipole layers between amorphous silica and largely crystalline hafnia", "design": {"dopant": "Nd", "codopant": "Sr", "share": 25}, "added_cations_1e14_per_cm2": {"Nd": 5.44, "Sr": 1.81}, "method": "Learned potentials made this structure. NEP89 quenched the two films, and PET-MAD relaxed them, and then, with every mass set to 25 u, melted the middle of the stack at 5000 K, held it at 3200 K for 4.5 ps, cooled it to 1400 K in 9 ps and then to 100 K, and relaxed it. r²SCAN in our DFT code at 500 eV (PAW, Γ point, dipole correction) then relaxed it for up to 12 steps, towards 0.12 eV/Å. Atoms tagged 0 stayed where the potentials put them, and those tagged 2 moved as one body. The undoped stacks' and crystalline oxides' values were calculated beforehand in our DFT code, with the same PAW files. A threshold shift is the vacuum step of a blank, which is the same stack with a layer of HfO₂, less this stack's. The learned potential is poor for open 4f shells, so it melted La in place of Nd, and only the DFT relaxation tells the two apart. There Nd is trivalent, with its 4f electrons held in the core, so their levels are left out of the gap.", "check_against_measurements": "This method missed its check: for six elements, differences between mean shifts were 0.32 V off, where 0.25 was allowed and predicting no change gives 0.44. That supports a large change's direction, and not its size. The other quantities are unchecked. No measured shift was compared for Nd. Measured with Sr alone, in other stacks: the most negative of five caps of unknown dose (Kirsch et al., Applied Physics Letters, 2008), whose shifts were 0.25 to 0.6 V in size (Sivasubramani et al., VLSI Symposium 2007).", "limits": "There is no silicon channel, gate metal or fixed charge, and the layer was put at the interface by hand. The potentials have no explicit long-range electrostatics. PET-MAD's energies favour large dipoles more than r²SCAN's do, so it probably exaggerates differences between layers. The slab's free faces can set its gap. The melt's height is fixed by an assumed volume for each oxide, which the added thickness mostly repeats.", "note": "This is one small glass. Its step scatters from glass to glass by 0.6 to 1.2 V, depending on the layer, so only the mean of many is a prediction. A state's shares are as our DFT code divides it among the atoms, and another division would give other shares.", "caution": "Some of these results are doubtful; see the notes after them.", "zero_of_the_shifts": "The blank only adds HfO₂ to HfO₂, which should shift nothing, yet its vacuum step lies 0.26 ± 0.05 V from that of the stack with no layer, for an unknown cause. So the zero of these shifts is unsure by about that much, and those from the blank were mostly more negative than the measured ones.", "threshold_shift_of_all_cells_V": {"mean": -0.916, "standard_error": 0.079, "cells": 127, "mean_from_the_stack_with_no_layer": -0.652}, "r2SCAN": {"vacuum_step_hafnia_less_silica_eV": -0.191, "slab_gap_eV": 3.612, "highest_filled_state_shares": {"O": 0.95, "Si": 0.0, "Hf": 0.04, "Nd": 0.0, "Sr": 0.0}, "lowest_empty_state_shares": {"O": 0.55, "Si": 0.2, "Hf": 0.01, "Nd": 0.22, "Sr": 0.03}, "threshold_shift_V": -0.98, "largest_force_left_eV_per_angstrom": 0.062, "dopants": {"Nd": {"effective_coordination_number": 5.43, "oxygen_bond_angstrom": 2.407, "share_of_its_oxygens_on_Si": 0.5, "share_of_its_oxygens_on_Hf": 0.57}, "Sr": {"effective_coordination_number": 4.65, "oxygen_bond_angstrom": 2.542, "share_of_its_oxygens_on_Si": 0.64, "share_of_its_oxygens_on_Hf": 0.64}}, "Si_O_Si_bridges": 40, "oxygens_on_one_Si": 16, "O_O_bonds": 0}, "structure_from_the_learned_potentials": {"cell_angstrom": [10.5, 10.5, 29.0], "elements": "O O O O O Si Si O O O O O O O Si O O Si O O O Si Si Si Si O O Si O O O Si O Si O O O O O O O Si O O O Si O Si O O Si Si O O Si O Si O O Si Si O O O Si O Si O O Si O Si Hf Hf Hf Hf Hf O O O O Hf O O Hf O Hf Hf Hf O O O O Hf O Hf O O O O O O O O O O O O O O O Hf Hf O Hf O Hf O O O Hf O Hf O O O O Hf O Hf O Hf Hf Hf O O O O O O O O O Hf O Nd Nd O Nd O O O Sr Sr O O O Nd Nd O Nd O O", "tags": "1110111100111110000111101000101100000110110110000100000100101100011000012121212121222121221112221112222122112112122122121111221111112122122122111111111111111111111", "positions_angstrom": [[5.203, 0.369, 14.516], [2.682, 9.458, 10.446], [1.982, 3.758, 9.655], [6.349, 4.383, 5.581], [6.685, 8.958, 9.197], [4.343, 4.151, 13.248], [2.392, 9.059, 14.177], [4.839, 7.965, 11.041], [3.03, 7.819, 5.934], [0.044, 4.913, 8.312], [10.313, 0.395, 9.682], [6.084, 1.619, 12.122], [10.37, 5.577, 14.919], [2.901, 3.519, 12.767], [2.454, 2.146, 9.693], [4.617, 9.996, 6.102], [5.6, 1.878, 5.588], [1.66, 4.864, 8.368], [2.139, 3.711, 7.336], [10.21, 4.911, 11.739], [7.472, 8.12, 11.661], [6.428, 3.059, 11.462], [2.513, 9.711, 8.855], [7.954, 4.515, 5.846], [6.38, 7.912, 10.476], [3.749, 8.804, 8.283], [10.024, 2.492, 7.267], [2.183, 3.877, 5.715], [6.46, 2.91, 9.831], [4.959, 3.397, 7.661], [1.734, 1.478, 11.046], [9.374, 3.588, 11.32], [3.728, 3.622, 5.285], [8.817, 10.15, 5.982], [9.662, 0.844, 5.25], [1.021, 2.878, 5.12], [1.15, 9.013, 8.28], [1.959, 0.109, 14.415], [6.546, 6.628, 9.409], [2.187, 6.271, 7.773], [7.865, 3.669, 11.905], [7.475, 4.285, 17.188], [5.723, 0.973, 8.06], [9.631, 8.327, 9.66], [2.385, 0.855, 8.617], [6.803, 7.678, 8.133], [1.872, 5.429, 5.306], [10.202, 9.527, 8.764], [5.679, 7.827, 6.964], [9.241, 3.271, 9.726], [5.149, 3.364, 6.033], [10.038, 2.383, 5.64], [9.385, 9.998, 7.483], [8.171, 4.303, 7.461], [5.798, 0.552, 6.478], [4.07, 2.17, 9.912], [9.48, 3.697, 8.209], [8.848, 3.365, 5.1], [3.341, 9.112, 12.814], [4.233, 8.568, 6.769], [0.177, 0.818, 11.208], [5.358, 4.187, 11.973], [7.244, 10.468, 6.099], [8.555, 5.945, 5.329], [9.135, 7.288, 6.048], [1.237, 2.974, 16.043], [5.325, 2.348, 8.845], [8.223, 7.359, 7.407], [0.26, 7.228, 6.226], [1.817, 6.752, 6.262], [8.934, 8.699, 5.247], [3.273, 8.254, 11.404], [1.063, 1.289, 23.464], [2.537, 6.533, 18.446], [3.658, 3.039, 22.379], [10.429, 8.358, 19.776], [8.906, 6.539, 22.356], [1.136, 6.622, 19.914], [2.541, 4.788, 22.084], [3.988, 3.247, 20.033], [7.786, 4.79, 22.071], [0.243, 4.575, 16.598], [5.028, 3.043, 23.853], [7.471, 10.033, 23.889], [6.323, 1.287, 23.475], [1.399, 4.378, 18.548], [3.659, 6.541, 22.376], [4.833, 9.81, 16.168], [8.904, 10.039, 22.355], [2.215, 3.036, 23.9], [9.615, 3.026, 20.078], [1.336, 8.428, 18.078], [6.337, 6.558, 19.993], [6.323, 4.789, 23.473], [10.273, 3.038, 23.831], [1.067, 4.786, 23.466], [6.763, 8.684, 18.743], [6.37, 8.609, 16.18], [7.337, 5.91, 16.814], [5.068, 1.295, 21.894], [5.068, 8.289, 21.892], [7.472, 6.539, 23.887], [2.214, 6.539, 23.893], [9.147, 8.238, 18.085], [7.787, 8.288, 22.068], [10.315, 1.292, 21.874], [1.081, 9.968, 20.133], [9.088, 9.566, 15.667], [10.316, 8.293, 21.876], [4.148, 5.202, 18.006], [4.856, 2.978, 14.26], [6.324, 8.286, 23.471], [5.18, 4.828, 19.749], [7.471, 3.04, 23.889], [1.067, 8.29, 23.464], [3.918, 8.173, 18.108], [3.656, 10.042, 22.376], [5.027, 10.042, 23.848], [8.143, 1.601, 14.527], [2.212, 10.04, 23.897], [5.121, 8.225, 19.8], [9.086, 6.58, 20.264], [2.546, 9.984, 18.72], [6.433, 0.685, 16.817], [10.274, 6.54, 23.83], [5.027, 6.54, 23.852], [9.084, 9.978, 20.241], [7.81, 6.739, 18.654], [9.64, 5.647, 18.036], [6.389, 1.958, 15.241], [1.763, 6.106, 16.641], [10.41, 4.91, 19.782], [8.904, 3.04, 22.356], [10.225, 1.092, 19.656], [2.54, 1.291, 22.081], [10.315, 4.787, 21.878], [4.012, 5.568, 13.912], [2.542, 8.293, 22.083], [5.066, 4.794, 21.893], [3.89, 9.854, 20.184], [10.271, 10.045, 23.83], [7.787, 1.288, 22.078], [9.255, 0.719, 17.843], [7.858, 9.76, 17.285], [1.449, 1.302, 18.539], [9.904, 7.637, 11.618], [1.592, 5.456, 13.274], [2.188, 7.07, 11.512], [3.082, 2.839, 17.858], [7.061, 4.416, 18.79], [3.85, 6.516, 20.214], [1.178, 7.992, 14.004], [5.031, 6.42, 15.93], [7.731, 10.45, 12.784], [10.271, 10.048, 12.124], [6.241, 3.57, 16.424], [9.902, 2.106, 11.867], [10.164, 1.253, 15.681], [3.653, 1.222, 12.903], [3.678, 0.484, 17.357], [10.484, 7.704, 16.087], [3.438, 8.568, 15.337], [8.876, 3.56, 16.72]]}, "structure_after_r2SCAN": {"cell_angstrom": [10.5, 10.5, 29.0], "elements": "O O O O O Si Si O O O O O O O Si O O Si O O O Si Si Si Si O O Si O O O Si O Si O O O O O O O Si O O O Si O Si O O Si Si O O Si O Si O O Si Si O O O Si O Si O O Si O Si Hf Hf Hf Hf Hf O O O O Hf O O Hf O Hf Hf Hf O O O O Hf O Hf O O O O O O O O O O O O O O O Hf Hf O Hf O Hf O O O Hf O Hf O O O O Hf O Hf O Hf Hf Hf O O O O O O O O O Hf O Nd Nd O Nd O O O Sr Sr O O O Nd Nd O Nd O O", "tags": "1110111100111110000111101000101100000110110110000100000100101100011000012121212121222121221112221112222122112112122122121111221111112122122122111111111111111111111", "positions_angstrom": [[5.198, 0.212, 14.404], [2.698, 9.443, 10.427], [1.989, 3.752, 9.646], [6.349, 4.383, 5.581], [6.696, 8.919, 9.23], [4.303, 4.032, 13.235], [2.379, 9.029, 14.089], [4.842, 7.89, 11.004], [3.03, 7.819, 5.934], [0.044, 4.913, 8.312], [10.312, 0.407, 9.661], [6.119, 1.566, 12.134], [10.537, 5.486, 14.817], [2.874, 3.437, 12.698], [2.46, 2.137, 9.701], [4.617, 9.996, 6.102], [5.6, 1.878, 5.588], [1.66, 4.864, 8.368], [2.139, 3.711, 7.336], [10.243, 4.907, 11.724], [7.501, 7.97, 11.641], [6.454, 3.009, 11.476], [2.511, 9.716, 8.847], [7.954, 4.515, 5.846], [6.391, 7.814, 10.47], [3.749, 8.804, 8.283], [10.024, 2.492, 7.267], [2.183, 3.877, 5.715], [6.469, 2.884, 9.839], [4.959, 3.397, 7.661], [1.758, 1.431, 11.043], [9.396, 3.586, 11.318], [3.728, 3.622, 5.285], [8.817, 10.15, 5.982], [9.662, 0.844, 5.25], [1.021, 2.878, 5.12], [1.15, 9.013, 8.28], [1.921, 0.081, 14.271], [6.528, 6.578, 9.354], [2.187, 6.271, 7.773], [7.886, 3.651, 11.902], [7.665, 4.098, 17.001], [5.723, 0.973, 8.06], [9.642, 8.326, 9.651], [2.391, 0.858, 8.606], [6.803, 7.678, 8.133], [1.872, 5.429, 5.306], [10.202, 9.527, 8.764], [5.679, 7.827, 6.964], [9.249, 3.267, 9.721], [5.149, 3.364, 6.033], [10.038, 2.383, 5.64], [9.385, 9.998, 7.483], [8.171, 4.303, 7.461], [5.798, 0.552, 6.478], [4.073, 2.164, 9.91], [9.48, 3.697, 8.209], [8.848, 3.365, 5.1], [3.366, 9.07, 12.758], [4.233, 8.568, 6.769], [0.186, 0.807, 11.191], [5.371, 4.107, 12.006], [7.244, 10.468, 6.099], [8.555, 5.945, 5.329], [9.135, 7.288, 6.048], [1.378, 2.783, 15.91], [5.326, 2.347, 8.853], [8.223, 7.359, 7.407], [0.26, 7.228, 6.226], [1.817, 6.752, 6.262], [8.934, 8.699, 5.247], [3.28, 8.216, 11.354], [1.261, 1.084, 23.301], [2.723, 6.352, 18.296], [3.856, 2.835, 22.216], [10.608, 8.173, 19.622], [9.104, 6.334, 22.193], [1.318, 6.432, 19.752], [2.74, 4.583, 21.921], [4.161, 3.045, 19.853], [7.984, 4.585, 21.908], [0.442, 4.411, 16.456], [5.227, 2.839, 23.69], [7.669, 9.829, 23.726], [6.521, 1.083, 23.312], [1.569, 4.195, 18.383], [3.857, 6.336, 22.214], [4.937, 9.63, 16.073], [9.102, 9.834, 22.192], [2.413, 2.832, 23.738], [9.787, 2.84, 19.924], [1.52, 8.254, 17.934], [6.513, 6.346, 19.796], [6.521, 4.584, 23.31], [10.471, 2.834, 23.668], [1.266, 4.582, 23.303], [6.935, 8.484, 18.556], [6.5, 8.447, 15.963], [7.54, 5.723, 16.642], [5.266, 1.091, 21.731], [5.266, 8.085, 21.73], [7.67, 6.335, 23.724], [2.412, 6.335, 23.73], [9.32, 8.056, 17.904], [7.986, 8.084, 21.906], [10.513, 1.088, 21.712], [1.254, 9.78, 19.994], [9.273, 9.404, 15.514], [10.514, 8.088, 21.713], [4.315, 4.975, 17.839], [4.764, 2.831, 14.248], [6.523, 8.082, 23.308], [5.36, 4.609, 19.573], [7.669, 2.836, 23.726], [1.265, 8.086, 23.301], [4.127, 7.986, 17.917], [3.854, 9.838, 22.213], [5.225, 9.838, 23.685], [8.179, 1.438, 14.409], [2.411, 9.835, 23.734], [5.309, 8.021, 19.634], [9.266, 6.391, 20.096], [2.71, 9.832, 18.597], [6.564, 0.501, 16.652], [10.472, 6.336, 23.668], [5.225, 6.336, 23.69], [9.261, 9.771, 20.07], [7.999, 6.547, 18.483], [9.821, 5.456, 17.879], [6.418, 1.783, 15.101], [1.949, 5.944, 16.494], [10.591, 4.723, 19.63], [9.102, 2.835, 22.193], [10.376, 0.909, 19.508], [2.738, 1.087, 21.918], [10.514, 4.583, 21.715], [3.982, 5.461, 13.878], [2.74, 8.088, 21.92], [5.264, 4.589, 21.73], [4.071, 9.639, 20.024], [10.469, 9.84, 23.667], [7.985, 1.084, 21.915], [9.39, 0.555, 17.686], [8.014, 9.569, 17.097], [1.615, 1.147, 18.454], [9.951, 7.672, 11.637], [1.661, 5.43, 13.163], [2.18, 7.04, 11.438], [3.201, 2.656, 17.728], [7.241, 4.19, 18.598], [4.039, 6.318, 20.037], [1.182, 7.941, 13.87], [5.219, 6.226, 15.823], [7.684, 10.294, 12.738], [10.272, 10.016, 12.076], [6.418, 3.428, 16.214], [9.943, 2.108, 11.843], [10.176, 1.162, 15.58], [3.612, 1.16, 12.912], [3.843, 0.372, 17.254], [10.691, 7.546, 16.013], [3.373, 8.551, 15.286], [9.067, 3.371, 16.524]]}, "notes_on_the_results": {"known_limit": "Where our DFT code holds a lanthanide's 4f shell in the core, it uses pslibrary's PAW files with an added f projector. That projector was set by agreement with VASP, so a repeat in VASP isn't wholly independent. "}, "run_times": ["melt and quench of 2 cells with the learned potential PET-MAD, 64 runs (163 atoms): 2,033 to 6,012 s each on 4 vCPUs (AMD EPYC, Intel Xeon).", "r²SCAN relaxation in our DFT code, 127 runs (163 atoms): 137 to 803 s each on 16 vCPUs (AMD EPYC, Intel Xeon).", "HSE06 single point in our DFT code, 4 runs (163 atoms): 498 to 912 s each on 16 vCPUs (AMD EPYC, Intel Xeon)."]}